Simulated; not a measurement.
{"formula": "CaAl2", "space_group": "Fd-3m", "property": "the elastic constants, and the bulk, shear and Young's moduli", "method": {"name": "small strains, starting from the crystal as relaxed in PBE", "program": "our DFT code", "run_in": "PBE", "as_run": ["Our DFT code strained the relaxed crystal, in PBE."], "in_general": "The cell is strained slightly along each independent direction, its atoms are relaxed, and the elastic constants are read from the stresses, in the ground state's own method and magnetic order. The moduli are Hill's means for a dense polycrystal at 0 K. They say how a perfect crystal gives at first, and nothing of when it yields or breaks. Our DFT code, VASP or ABINIT gives the forces and stresses, and our own scripts fit the constants to them. Outside our DFT code they also relax the atoms, and they correct VASP's stress for its cutoff."}, "notes": ["Our DFT code strained the relaxed crystal, in PBE."], "values": {"bulk_modulus_in_GPa": 56, "shear_modulus_in_GPa": 41, "Young's_modulus_in_GPa": 98}, "structure": {"origin_choice": 2, "cell": {"a": 8.014}, "sites": [["Ca", "8a", 0.125, 0.125, 0.125], ["Al", "16d", 0.5, 0.5, 0.5]], "relaxed_in": "PBE", "starting_structure": "a measured one from the Crystallography Open Database"}, "notes_on_the_results": {"notes": ["Elastic constants in GPa (atoms relaxed under strains of about 2%): C₁₁ = 111, C₁₂ = 28.7, C₄₄ = 40.1.", "A polycrystal, by Hill's mean: bulk modulus 56.2 GPa, shear modulus 40.5 GPa, Young's modulus 98.1 GPa, Poisson's ratio 0.21."]}, "run_times": {"this_calculation": ["Our DFT code, PBE relaxation in a fixed cell for the elastic constants, 2 runs (6 atoms, 12×12×12 k-mesh): 2 s (1 step) and 6 s (3 steps) on 16 vCPUs (AMD EPYC)."]}}